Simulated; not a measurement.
{"guest": "Pt", "face": "Ti₅Si₃(0001)", "about": "Pt in place of Ti, from the face inwards. That bears on whether it gathers at the face of a growing film of Ti5Si3, or is buried in it. The face was cut from the crystal with a = 7.44, c = 5.10 Å, with Si and Ti outermost. In r²SCAN+rVV10 a thinner clean slab has a lower magnetic state, which isn't used.", "method": "Plane-wave PAW DFT in VASP 6.6.1, with its usual datasets at 450 eV. rev-vdW-DF2 made the structures, from the proposals of the learned potential PET-MAD. RPBE, BEEF-vdW and r²SCAN+rVV10 are single points on those, with all lengths scaled to each one's own lattice. The face is an ideal one, in a small cell with no other defect, and energies are electronic unless they say otherwise. The slab is Ti28Si18, 12.8 Å thick with its lowest 16 atoms held, in a cell of 0.48 nm² by 26.3 Å. Its k-mesh is 3×3 for structures and 5×5 for energies, which are extrapolated from a Gaussian smearing of 0.2 eV, and have a dipole correction. The slab's runs have no spin, and each state was tested for a magnet from one start in rev-vdW-DF2. Against rev-vdW-DF2's, lengths are +1.1% in RPBE, +0.2% in BEEF-vdW, +0.0% in r²SCAN+rVV10. The guest is counted from solid Pt, and the atom that it replaces from solid Ti, which needn't be in equilibrium with this compound.", "search": "One Ti atom was replaced in each of 4 of its planes, which belong to 2 unlike sublattices. Energies are compared within each. At each site, PET-MAD relaxed 32 starts up to 1.5 Å off the site, and DFT the lowest one or two that stayed within 2.4 Å of it and left the other atoms on theirs. Any structure in which whole planes of the film had slid was set aside, even if lower, since these values are for the unfaulted film. The guest may be lower between the atoms, on top of the face, or where a neighbour has filled the site, none of which is sought here, and nor is any barrier.", "known_errors": ["Our check against measurements, mostly quoted ones, had only lone atoms in pure metals, with no halogen and only two on a lattice site. It added the interstitials' zero-point energies. For the deepest H's energy against the enthalpy of solution in the bulk, in 14 cases (H), rev-vdW-DF2 was off by a mean 0.11 eV (24% of their mean size), and by 21% in the changes between them, which met our mark. The first figure is 42% in RPBE, 52% in BEEF-vdW and 23% in r²SCAN+rVV10. For the face's state against the deepest, beside the enthalpy of segregation, in 15 cases (C, S, Si and H), rev-vdW-DF2 was off by a mean 0.29 eV (23% of their mean size), and by 56% in the changes between them, which missed our mark. The first figure is 25% in RPBE, 25% in BEEF-vdW and 30% in r²SCAN+rVV10. Those on a lattice site were off by 0.70 eV (50%) and 0.75 eV (79%), against measurements that we had marked beforehand as weak.", "In random samples, the differences between a case's states and tops moved by a mean 0.01 eV (1% of their mean size) and at most 0.10 eV, in 174 cases, with two more k-points each way in rev-vdW-DF2. Lone atoms' formation energies then moved by a mean 0.01 eV (1% of their mean size) and at most 0.14 eV, in 171 cases. The Bader charges' grid wasn't tested.", "Our DFT code, a second code with its own datasets, differed on the energies between states and tops by a mean 0.02 eV (1% of their mean size) and at most 0.14 eV, in 122 cases, and in r²SCAN+rVV10 by a mean 0.02 eV (1% of their mean size) and at most 0.15 eV, in 122 cases. It didn't repeat the formation energies.", "On lattice sites, a larger slab moved those differences in rev-vdW-DF2 by a mean 0.11 eV (13% of their mean size) and at most 0.53 eV, in 18 cases, and the formation energies by a mean 0.09 eV (5% of their mean size) and at most 0.59 eV, in 20 cases.", "Between the atoms, a larger slab moved those differences in rev-vdW-DF2 by a mean 0.08 eV (4% of their mean size) and at most 0.37 eV, in 9 cases, and the formation energies by a mean 0.05 eV (4% of their mean size) and at most 0.20 eV, in 9 cases.", "With three times the starts, on the same potential, 1 of 119 states and 1 of 15 tops were new or over 0.05 eV lower."], "sites": [{"site_under_the_outermost_atoms_Å": 0.2, "sublattice": "A", "the_guest_lies": "in the site", "formation_energy_eV": {"rev-vdW-DF2": -0.98, "RPBE": -0.98, "BEEF-vdW": -0.94, "r²SCAN+rVV10": -0.96, "range": "0.04 eV, 4% of their mean size", "signs": "agree"}, "energy_over_that_at_5.1_Å_eV": {"rev-vdW-DF2": -1.3, "RPBE": -1.31, "BEEF-vdW": -1.3, "r²SCAN+rVV10": -1.4, "range": "0.10 eV, 8% of their mean size", "signs": "agree"}, "in_rev-vdW-DF2": {"move_off_the_site_Å": 0.24, "height_over_the_clean_face's_outermost_atoms_Å": -0.39, "nearest_neighbours_Å": {"Si": [2.49, 2.5, 2.5, 2.82], "Ti": [2.87, 2.88, 3.01, 3.02]}, "bader_charge_e": -1.41, "largest_move_of_a_film_atom_Å": 0.17, "it_and_its_neighbours_Å": "Pt 0.00 0.00 -0.39; Si 1.25 0.00 -2.54; Si -0.25 -2.45 0.03; Si -0.25 2.45 0.02; Si 2.81 0.00 -0.11; Ti -0.85 1.60 -2.63; Ti -0.85 -1.60 -2.62; Ti -2.60 1.51 -0.25; Ti -2.60 -1.52 -0.24"}}, {"site_under_the_outermost_atoms_Å": 1.1, "sublattice": "B", "the_guest_lies": "in the site", "formation_energy_eV": {"rev-vdW-DF2": -0.03, "RPBE": -0.01, "BEEF-vdW": 0.06, "r²SCAN+rVV10": 0.07, "range": "0.10 eV, of values near zero", "signs": "too near zero to tell"}, "energy_over_that_at_3.8_Å_eV": {"rev-vdW-DF2": -0.11, "RPBE": -0.09, "BEEF-vdW": -0.12, "r²SCAN+rVV10": -0.06, "range": "0.06 eV, of values near zero", "signs": "agree"}, "in_rev-vdW-DF2": {"move_off_the_site_Å": 0.06, "height_over_the_clean_face's_outermost_atoms_Å": -1.19, "nearest_neighbours_Å": {"Si": [2.48, 2.48, 2.48, 2.7, 2.7, 2.7], "Ti": [2.64]}, "bader_charge_e": -1.41, "largest_move_of_a_film_atom_Å": 0.21, "it_and_its_neighbours_Å": "Pt 0.00 0.00 -1.19; Si -2.20 -0.40 -0.11; Si 1.45 -1.71 -0.11; Si 0.75 2.11 -0.11; Ti 0.00 0.00 -3.83; Si -1.50 -1.77 -2.56; Si -0.78 2.19 -2.56; Si 2.28 -0.42 -2.56"}}, {"site_under_the_outermost_atoms_Å": 3.8, "sublattice": "B", "the_guest_lies": "in the site", "formation_energy_eV": {"rev-vdW-DF2": 0.09, "RPBE": 0.08, "BEEF-vdW": 0.18, "r²SCAN+rVV10": 0.13, "range": "0.10 eV, 83% of their mean size", "signs": "agree"}, "in_rev-vdW-DF2": {"move_off_the_site_Å": 0.05, "height_over_the_clean_face's_outermost_atoms_Å": -3.8, "nearest_neighbours_Å": {"Si": [2.57, 2.57, 2.57, 2.65, 2.65, 2.65], "Ti": [2.63, 2.71, 3.13, 3.14, 3.14]}, "bader_charge_e": -1.44, "largest_move_of_a_film_atom_Å": 0.06, "it_and_its_neighbours_Å": "Pt 0.00 0.00 -3.80; Si 2.25 -0.42 -2.63; Si -0.76 2.16 -2.63; Si -1.49 -1.74 -2.63; Ti 0.00 0.00 -6.43; Si 0.79 2.16 -5.11; Si -2.27 -0.39 -5.11; Si 1.47 -1.77 -5.11; Ti 0.00 0.00 -1.09; Ti 1.92 2.17 -2.61; Ti 0.92 -2.75 -2.61; Ti -2.84 0.58 -2.61"}}, {"site_under_the_outermost_atoms_Å": 5.1, "sublattice": "A", "the_guest_lies": "in the site", "formation_energy_eV": {"rev-vdW-DF2": 0.32, "RPBE": 0.33, "BEEF-vdW": 0.36, "r²SCAN+rVV10": 0.44, "range": "0.12 eV, 33% of their mean size", "signs": "agree"}, "in_rev-vdW-DF2": {"move_off_the_site_Å": 0.08, "height_over_the_clean_face's_outermost_atoms_Å": -5.08, "nearest_neighbours_Å": {"Si": [2.57, 2.57, 2.63, 2.72, 2.81], "Ti": [3.08, 3.08, 3.09, 3.09, 3.13, 3.13]}, "bader_charge_e": -1.3, "largest_move_of_a_film_atom_Å": 0.09, "it_and_its_neighbours_Å": "Pt 0.00 0.00 -5.08; Si -0.43 2.54 -5.14; Si -0.43 -2.54 -5.14; Si 2.63 0.00 -5.15; Si 1.09 0.00 -2.58; Si 1.04 0.00 -7.69; Ti 1.83 2.15 -3.87; Ti 1.83 -2.16 -3.87; Ti -1.01 1.56 -2.61; Ti -1.01 -1.56 -2.61; Ti 1.83 2.16 -6.42; Ti 1.83 -2.16 -6.42"}}], "run_times": ["rev-vdW-DF2 single points on a crystal at several volumes in VASP, 3 runs (1 to 16 atoms): 353 to 1,258 s each on 16 vCPUs (AMD EPYC, Intel Xeon).", "RPBE single points on a crystal at several volumes in VASP, 3 runs (1 to 16 atoms): 21 to 595 s each on 16 vCPUs (AMD EPYC).", "BEEF-vdW single points on a crystal at several volumes in VASP, 3 runs (1 to 16 atoms): 467 to 1,285 s each on 16 vCPUs (AMD EPYC, Intel Xeon).", "r²SCAN+rVV10 single points on a crystal at several volumes in VASP, 3 runs (1 to 16 atoms): 132 to 1,272 s each on 16 vCPUs (AMD EPYC, Intel Xeon).", "a search with the learned potential PET-MAD, 5 runs (46 atoms): 36 to 47 s each on 16 vCPUs (AMD EPYC, Intel Xeon).", "rev-vdW-DF2 relaxation of a slab in VASP, with the learned potential PET-MAD choosing the steps, 7 runs (46 atoms): 560 to 1,246 s each on 16 vCPUs (AMD EPYC, Intel Xeon).", "rev-vdW-DF2 single point on a slab in VASP, with Bader's charges by critic2, 5 runs (46 atoms): 547 to 1,152 s each on 16 vCPUs (AMD EPYC, Intel Xeon).", "RPBE, BEEF-vdW and r²SCAN+rVV10 single points on a slab in VASP, 5 runs (46 atoms): 3,250 to 5,403 s each on 16 vCPUs (AMD EPYC, Intel Xeon).", "rev-vdW-DF2 test for spin in VASP, 5 runs (46 atoms): 1,457 to 6,282 s each on 16 vCPUs (AMD EPYC, Intel Xeon)."]}